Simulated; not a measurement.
{"formula": "MnCo8", "space_group": "I4/mmm", "property": "plasma frequency and Fermi velocity", "method": {"name": "r²SCAN", "program": "The DFT code and BoltzTraP2 26.3.1", "known_error": "In our tests on 28 metals, its plasma frequencies missed the measured ones by 13% in the median and were mostly too high, most of all in the magnets Fe and FeSn, at 1.7 and 2.6 times the measured."}, "notes": ["BoltzTraP2 interpolated the bands from 1292 irreducible k-points. The sums over the Fermi surface are at 300 K, without spin–orbit coupling. The plasma frequency is Drude's, unscreened. All electrons are taken to have one mean free path λ, which isn't calculated. Correlations that make electrons heavier are left out.", "These are the figures of the magnetic order that is given, and can change much with that order.", "The remaining notes are on the crystal's structure and ground state.", "r²SCAN puts the magnetic metals Cr, Fe and Co too low in energy beside many of their compounds, so one that has been made can seem unstable, most of all where that element is among its competing phases.", "r²SCAN can give a metal moments that are too large, or that the real one lacks, and can choose the wrong order."], "structure": {"cell": {"a": 7.516, "c": 3.552}, "sites": [["Mn", "2a", 0, 0, 0], ["Co", "8h", 0.3273, 0.3273, 0], ["Co", "8i", 0.34, 0, 0]], "relaxed_in": "r²SCAN", "starting_structure": "a calculated one from the Alexandria database"}, "values": {"plasma_frequency_eV": 6.26, "rms_fermi_velocity_1e5_m_per_s": 5.31, "resistivity_times_mean_free_path_1e-16_ohm_m2": 9.02, "lowest_plasma_frequency_eV": 6.14, "highest_plasma_frequency_eV": 6.49, "resistivity_times_mean_free_path_along_best_axis_1e-16_ohm_m2": 6.86, "resistivity_times_mean_free_path_along_worst_axis_1e-16_ohm_m2": 10.7, "spin_polarisation_of_current_percent": 71}, "ground_state": {"method": "r²SCAN", "program": "dft", "energy_above_hull_meV_per_atom": 44, "magnetic_order": "ferromagnetic"}, "notes_on_the_results": {"notes": ["The plasma frequency is 6.14 eV in the ab plane and 6.49 along c, with a root mean square of 6.26.", "The resistivity times λ is 10.7 × 10⁻¹⁶ Ω m² in the ab plane and 6.86 along c, with a harmonic mean of 9.02.", "The mean plasma frequency is 5.79 eV for the majority spin and 2.37 eV for the minority spin, which add in squares. In these sums the two spins have 0.13 and 0.46 states per eV and atom, with root-mean-square velocities of 10.3 and 2.29 × 10⁵ m/s. With one relaxation time, the current's spin polarisation is 71%, in favour of the majority spin."]}, "run_times": {"this_property": ["r²SCAN single point with band energies, 11 runs (9 atoms, 1,029 k-points, spin-polarised): from 12 s (bands at 78 k-points) to 30 s (bands at 323 k-points) on 16 vCPUs (AMD EPYC), summing to 4.2 min.", "BoltzTraP2, band interpolation and Boltzmann transport, 4 runs (9 atoms, 16 bands): from 27 s (457 irreducible k-points) to 50 s (1,292 irreducible k-points) on 4 vCPUs (AMD EPYC), summing to 2.5 min.", "Together these used 76 vCPU-minutes."]}}